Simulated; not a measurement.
{"formula": "K2B6H6", "space_group": "Fm-3m", "property": "elastic stiffness", "method": {"name": "r²SCAN, from the stresses under strains of about 1% with the atoms relaxed, at 0 K", "program": "dft", "known_error": "In our tests of r²SCAN on semiconductors and insulators without moments, the bulk modulus was typically 6% from the measured one (167 crystals), and the shear modulus 4%, mostly too high (57)."}, "notes": ["The constants are the independent ones, in Voigt's notation.", "The first three moduli are a polycrystal's, as Hill's means of Reuss's and Voigt's bounds, and they give the sound speeds and the Debye temperature. The hydrostatic bulk modulus is a single crystal's, in the limit of zero pressure. The minimum conductivity is Cahill's estimate of what vibrations alone would carry in the same solid fully disordered, at high temperature, and isn't the crystal's.", "An elastically stable crystal can still have unstable vibrations.", "The remaining notes are on the crystal's structure and ground state.", "The gap in r²SCAN is typically 20 to 30% too narrow, by our tests."], "values": {"bulk_modulus_GPa": 18.0, "shear_modulus_GPa": 9.2, "young_modulus_GPa": 23.5, "poisson_ratio": 0.28, "elastically_stable": true, "elastic_constants_GPa": {"C11": 28.0, "C12": 13.0, "C44": 10.5}, "density_g_per_cm3": 1.46, "hydrostatic_bulk_modulus_GPa": 18.0, "bulk_modulus_bounds_GPa": [18.0, 18.0], "shear_modulus_bounds_GPa": [9.0, 9.3], "universal_anisotropy_index": 0.15, "bulk_over_shear_modulus": 1.96, "young_moduli_along_x_y_z_GPa": [19.8, 19.8, 19.8], "linear_compressibilities_along_x_y_z_per_TPa": [18.5, 18.5, 18.5], "longitudinal_sound_speed_km_per_s": 4.54, "transverse_sound_speed_km_per_s": 2.5, "mean_sound_speed_km_per_s": 2.79, "debye_temperature_K": 362, "minimum_lattice_thermal_conductivity_W_per_m_K": 1.0}, "structure": {"cell": {"a": 8.782}, "sites": [["K", "8c", 0.25, 0.25, 0.25], ["B", "24e", 0.1387, 0, 0], ["H", "24e", 0.2755, 0, 0]], "relaxed_in": "r²SCAN", "starting_structure": "a measured one from the Crystallography Open Database"}, "ground_state": {"method": "r²SCAN", "program": "dft", "energy_above_hull_meV_per_atom": 33, "magnetic_order": "none"}, "run_times": {"this_property": ["r²SCAN relaxation in a fixed cell for the elastic constants, 2 runs (14 atoms, 5×5×5 k-mesh, 5 steps): 6 to 9 s each on 16 vCPUs (AMD EPYC).", "r²SCAN relaxation in a fixed cell for the elastic constants (14 atoms, 5×5×5 k-mesh, 1 step): 8 s on 4 vCPUs (AMD EPYC).", "Together these used 4.5 vCPU-minutes."]}}